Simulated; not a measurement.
{"material": "P6₃/mmc Cr₂AlC(10-10) on P4₂/mnm RuO₂(100)", "family": "joints between two conductors", "design": {"substrate": "RuO2", "film": "Cr2AlC", "fit": 1}, "method": "One abrupt interface between two stoichiometric slabs in vacuum, at 0 K, with the film strained to the substrate. Indices are on the axes of each space group's standard setting. Each crystal was relaxed beforehand in r²SCAN+rVV10 in VASP. The learned potential PET-MAD ranked its faces and endings, and with D3 chose the arrangement, and but for magnetic metals and some other magnets set the film's thinning and inner displacements and each slab's far face, which DFT holds as they are. r²SCAN+rVV10 in our DFT code (PAW, 480 eV, dipole correction) relaxed up to 6 Å on each side of the interface, and the same atoms of each slab alone, for up to three pairs of endings. The values are those of the pair with the highest work of separation less the cost of its two cuts, which is the potential's less what the bare slabs gain in DFT.", "check_against_measurements": {"summary": "The works were compared with published values for 30 pairs. The 6 pairs of solid elements, whose values rest on estimated surface energies, were 0.27 J/m² off (root mean square), but the 24 of a metal on a carbide, nitride or boride, mostly measured as liquid drops and then raised by 28% (the median by which the solid metals' calculated surface energies exceed their liquids' measured surface tensions), were 1.3 J/m² too high on average, and their differences hardly beat predicting none (1.15 against 1.26 J/m²). The work functions of 41 faces, nearly all of elements, were 0.31 eV off, and 0.11 eV too low on average. Works between other compounds, and the distance, are unchecked. About a fifth of the library was added after this comparison: most of its magnets, ordered alloys and semimetals, every crystal of over 24 atoms, and those with Pr, Nd or a noble gas.", "properties": {"work of separation": {"bar": "missed, with an error in a change of 1.18 J/m², against a bar of 0.45 and 1.44 for predicting no change", "least_change_taken_as_resolved": "1.45 J/m²"}, "contact potential": {"bar": "missed, with an error in a change of 0.41 eV, against a bar of 0.30 and 0.82 for predicting no change", "least_change_taken_as_resolved": "0.45 eV"}}}, "warnings": ["Cr₂AlC is taken to have no magnetic order, and so has no spin here, whether or not r²SCAN would give it a moment.", "Nothing tests how far the two crystals would react in time, or whether this interface could be grown. Other faces, endings or oxygen contents can give very different values."], "caution": "Some of these results are doubtful; see the notes after them.", "substrate": {"formula": "RuO2", "space_group": "P4_2/mnm", "lattice_lengths_A": [4.469, 4.469, 3.11], "face": "(100)", "cells_in_the_ending": 1, "outer_planes_before_relaxing": "O, Ru at 0.9 Å, O at 1.7 Å, O at 2.2 Å", "on_the_relaxed_bare_face": "each element's outermost atom lies at a depth of 0.0 Å for O and 0.9 Å for Ru", "bare_work_function_eV": 5.8}, "film": {"formula": "Cr2AlC", "space_group": "P6_3/mmc", "lattice_lengths_A": [2.824, 2.824, 12.603], "face": "(10-10)", "cells_in_the_ending": 1, "outer_planes_before_relaxing": "Al, Cr₂ at 0.8 Å, C₂ at 1.6 Å, Cr₂Al at 2.4 Å", "on_the_relaxed_bare_face": "each element's outermost atom lies at a depth of 0.0 Å for Al, 1.0 Å for Cr and 1.5 Å for C", "note": "The lattice lengths are the unstrained crystal's, and the bare levels the strained film's.", "bare_work_function_eV": 4.43}, "fit": "2 cells of Cr₂AlC(10-10) on 5 of RuO₂(100), with [1-210] along [01-1], in 69.5 Å² and 170 atoms; the film is strained by +2.6% and −4.9% in the plane and +1.4% along its normal", "values": {"work_of_separation_J_per_m2": 2.6, "shortest_distance_across_A": 1.74, "contact_potential_eV": -1.37}, "standard_errors": {}, "definitions": {"work_of_separation_J_per_m2": "The energy to part the interface into two relaxed slabs, with the film still strained.", "shortest_distance_across_A": "The shortest distance between an atom of the substrate and one of the film.", "contact_potential_eV": "The film's work function less the substrate's, on the bare faces that join."}, "search": ["the learned potential PET-MAD, with D3's dispersion, relaxed 32 placings, and has a work of separation of 2.56 J/m² for this one", "RuO₂ ends, before relaxing and in one cell of its face, in O, Ru at 0.9 Å, O at 1.7 Å, O at 2.2 Å", "Cr₂AlC ends, before relaxing and in one cell of its face, in Al, Cr₂ at 0.8 Å, C₂ at 1.6 Å, Cr₂Al at 2.4 Å"], "other_endings": [], "bonding": "shortest distance across 1.74 Å (Cr–O, the film's atom first); contacts within 1.17 times their covalent radii and 0.7 Å of both atoms' shortest: Cr–O 7.2 per nm² at 1.74–2.11 Å, Al–O 7.2 per nm² at 1.82–1.98 Å, Al–Ru 4.3 per nm² at 2.35–2.51 Å, Cr–Ru 2.9 per nm² at 2.48–2.62 Å", "structure": {"cell_A": [[3.11, 4.469, 0.0], [-9.331, 8.937, 0.0], [0.0, 0.0, 40.32]], "symbols": "O Ru O O Ru O O Ru O O Ru O O Ru O O Ru O O Ru O O Ru O O Ru O O Ru O O Ru O O Ru O O Ru O O Ru O O Ru O O Ru O O Ru O O Ru O O Ru O O Ru O O Ru O O Ru O O Ru O O Ru O O Ru O O Ru O O Ru O O Ru O O Ru O O Ru O Al Cr Cr C C Cr Cr Al Cr Cr Al C C Cr Cr Al Cr Cr Al C C Cr Cr Al Cr Cr Al C C Cr Cr Al Cr Cr Al C C Cr Cr Al Al Cr Cr C C Cr Cr Al Cr Cr Al C C Cr Cr Al Cr Cr Al C C Cr Cr Al Cr Cr Al C C Cr Cr Al Cr Cr Al C C Cr Cr Al", "substrate_atoms": 90, "positions_from_the_learned_potential_A": [[-6.22, 10.53, 6.82], [-4.67, 11.09, 7.75], [-6.22, 12.07, 8.59], [-4.67, 9.81, 9.12], [-6.22, 8.94, 9.99], [-7.78, 8.07, 10.86], [-6.22, 10.31, 11.37], [-4.67, 11.17, 12.23], [-6.22, 12.04, 13.1], [-4.67, 9.81, 13.59], [-6.22, 8.94, 14.46], [-7.77, 8.07, 15.31], [-6.23, 10.31, 15.83], [-4.66, 11.19, 16.65], [-6.2, 12.14, 17.65], [-4.84, 9.95, 18.33], [-6.25, 8.7, 19.13], [-4.84, 12.08, 19.98], [-3.11, 6.06, 6.82], [-1.56, 6.63, 7.75], [-3.11, 7.6, 8.59], [-1.55, 5.34, 9.12], [-3.11, 4.47, 9.99], [-1.55, 8.07, 10.86], [-3.11, 5.84, 11.37], [-1.56, 6.7, 12.23], [-3.11, 7.57, 13.1], [-1.56, 5.34, 13.59], [-3.11, 4.47, 14.47], [-1.56, 8.07, 15.33], [-3.09, 5.82, 15.87], [-1.56, 6.73, 16.74], [-3.12, 7.64, 17.58], [-1.53, 5.4, 18.23], [-3.13, 4.39, 18.94], [-1.55, 8.28, 19.91], [-6.22, 6.06, 6.82], [-4.67, 6.63, 7.75], [-6.22, 7.6, 8.59], [-4.67, 5.34, 9.12], [-3.11, 8.94, 9.99], [-4.66, 8.07, 10.86], [-3.11, 10.31, 11.37], [-4.67, 6.7, 12.23], [-6.22, 7.57, 13.1], [-4.67, 5.34, 13.59], [-3.11, 8.93, 14.46], [-4.67, 8.07, 15.33], [-3.11, 10.27, 15.86], [-4.66, 6.71, 16.72], [-6.24, 7.52, 17.53], [-4.63, 5.4, 18.16], [-3.06, 8.92, 18.99], [-4.56, 8.07, 19.93], [-0.0, 1.59, 6.82], [-7.78, 11.09, 7.75], [0.0, 3.13, 8.59], [-7.78, 9.81, 9.12], [0.0, 0.01, 9.99], [1.56, 3.6, 10.86], [0.0, 1.37, 11.37], [1.56, 2.23, 12.23], [0.0, 3.1, 13.1], [-7.78, 9.81, 13.59], [0.0, 0.01, 14.46], [1.56, 3.62, 15.3], [-0.0, 1.37, 15.85], [1.55, 2.29, 16.64], [0.03, 3.16, 17.53], [-7.68, 10.03, 18.29], [-0.05, 0.29, 19.09], [1.75, 3.34, 19.85], [-0.0, 6.06, 6.82], [-1.56, 2.16, 7.75], [-3.11, 3.13, 8.59], [1.56, 5.34, 9.12], [0.0, 4.47, 9.99], [-1.55, 3.6, 10.86], [0.0, 5.84, 11.37], [-1.56, 2.23, 12.23], [-3.11, 3.1, 13.1], [1.56, 5.34, 13.59], [-0.0, 4.48, 14.46], [-1.55, 3.6, 15.31], [-0.01, 5.83, 15.87], [-1.56, 2.27, 16.72], [-3.12, 3.15, 17.55], [1.49, 5.52, 18.23], [0.03, 4.43, 18.93], [-1.54, 3.44, 19.8], [-2.57, 5.65, 33.5], [-5.08, 5.61, 32.57], [-1.6, 3.45, 32.58], [-1.35, 1.65, 32.12], [-5.33, 7.4, 32.11], [-6.9, 6.8, 31.14], [1.77, 4.49, 31.14], [-3.34, 4.53, 31.14], [-4.39, 6.73, 30.37], [-0.74, 4.56, 30.38], [-8.01, 9.0, 30.48], [0.95, 5.07, 29.55], [-6.08, 6.23, 29.55], [-4.66, 10.17, 28.71], [1.07, 3.35, 28.71], [-1.01, 7.88, 28.74], [-5.16, 5.6, 27.92], [-1.54, 3.45, 27.92], [-5.68, 12.35, 27.89], [-1.41, 1.73, 27.11], [-5.29, 7.32, 27.11], [-6.98, 6.81, 26.29], [1.83, 4.48, 26.27], [-3.34, 4.52, 26.28], [-4.37, 6.72, 25.51], [-0.77, 4.57, 25.49], [-8.03, 9.0, 25.44], [0.95, 5.07, 24.65], [-6.06, 6.21, 24.68], [-4.62, 10.17, 23.81], [1.05, 3.37, 23.79], [-1.03, 7.87, 23.74], [-5.2, 5.63, 23.11], [-1.53, 3.41, 23.1], [-5.71, 12.35, 23.03], [-1.69, 1.82, 22.04], [-5.26, 7.29, 22.22], [-7.0, 6.85, 21.53], [1.68, 4.49, 21.36], [-7.93, 9.29, 20.95], [-1.01, 7.88, 33.5], [-3.53, 7.84, 32.57], [-0.04, 5.68, 32.58], [0.2, 3.88, 32.12], [-3.77, 9.64, 32.11], [-5.35, 9.03, 31.14], [0.21, 2.26, 31.14], [-1.78, 6.76, 31.14], [-2.83, 8.97, 30.37], [-2.3, 2.32, 30.38], [-6.45, 11.23, 30.48], [-0.61, 2.83, 29.55], [-4.53, 8.46, 29.55], [-6.21, 7.94, 28.71], [-0.48, 1.12, 28.71], [-2.56, 5.65, 28.74], [-3.6, 7.84, 27.92], [0.02, 5.69, 27.92], [-7.23, 10.12, 27.89], [0.15, 3.97, 27.11], [-3.74, 9.55, 27.11], [-5.43, 9.05, 26.29], [0.28, 2.25, 26.27], [-1.78, 6.76, 26.28], [-2.82, 8.95, 25.51], [-2.32, 2.33, 25.49], [-6.45, 11.24, 25.47], [-0.62, 2.84, 24.64], [-4.5, 8.45, 24.67], [-6.21, 7.93, 23.86], [-0.54, 1.15, 23.68], [-2.58, 5.64, 23.75], [-3.64, 7.88, 23.11], [0.03, 5.61, 23.11], [-7.14, 10.18, 23.11], [0.0, 3.96, 22.12], [-3.64, 9.54, 22.14], [-5.31, 8.97, 21.39], [-0.47, 2.59, 20.86], [-6.24, 11.1, 19.14]], "relaxed_positions_A": [[-6.22, 10.53, 6.82], [-4.67, 11.09, 7.75], [-6.22, 12.07, 8.59], [-4.67, 9.81, 9.12], [-6.22, 8.94, 9.99], [-7.78, 8.07, 10.86], [-6.22, 10.31, 11.37], [-4.67, 11.17, 12.23], [-6.22, 12.04, 13.1], [-4.67, 9.81, 13.59], [-6.22, 8.93, 14.47], [-7.77, 8.06, 15.31], [-6.23, 10.3, 15.83], [-4.65, 11.18, 16.64], [-6.23, 12.05, 17.68], [-4.78, 9.94, 18.27], [-6.25, 8.72, 19.05], [-4.8, 12.11, 19.93], [-3.11, 6.06, 6.82], [-1.56, 6.63, 7.75], [-3.11, 7.6, 8.59], [-1.55, 5.34, 9.12], [-3.11, 4.47, 9.99], [-1.55, 8.07, 10.86], [-3.11, 5.84, 11.37], [-1.56, 6.7, 12.23], [-3.11, 7.57, 13.1], [-1.56, 5.34, 13.59], [-3.11, 4.47, 14.46], [-1.56, 8.07, 15.33], [-3.08, 5.82, 15.87], [-1.55, 6.75, 16.72], [-3.13, 7.63, 17.6], [-1.52, 5.41, 18.24], [-3.12, 4.4, 18.94], [-1.53, 8.28, 19.92], [-6.22, 6.06, 6.82], [-4.67, 6.63, 7.75], [-6.22, 7.6, 8.59], [-4.67, 5.34, 9.12], [-3.11, 8.94, 9.99], [-4.66, 8.07, 10.86], [-3.11, 10.31, 11.37], [-4.67, 6.7, 12.23], [-6.22, 7.57, 13.1], [-4.67, 5.34, 13.59], [-3.11, 8.92, 14.46], [-4.67, 8.04, 15.33], [-3.1, 10.27, 15.84], [-4.64, 6.68, 16.72], [-6.21, 7.51, 17.5], [-4.64, 5.38, 18.16], [-3.07, 8.91, 19.04], [-4.59, 7.94, 19.85], [-0.0, 1.59, 6.82], [-7.78, 11.09, 7.75], [0.0, 3.13, 8.59], [-7.78, 9.81, 9.12], [0.0, 0.01, 9.99], [1.56, 3.6, 10.86], [0.0, 1.37, 11.37], [1.56, 2.23, 12.23], [0.0, 3.1, 13.1], [-7.78, 9.81, 13.59], [-0.0, -0.0, 14.46], [1.56, 3.6, 15.32], [-0.02, 1.37, 15.83], [1.53, 2.25, 16.66], [0.02, 3.16, 17.51], [-7.78, 9.91, 18.2], [-0.11, 0.23, 19.01], [1.73, 3.13, 19.98], [-0.0, 6.06, 6.82], [-1.56, 2.16, 7.75], [-3.11, 3.13, 8.59], [1.56, 5.34, 9.12], [0.0, 4.47, 9.99], [-1.55, 3.6, 10.86], [0.0, 5.84, 11.37], [-1.56, 2.23, 12.23], [-3.11, 3.1, 13.1], [1.56, 5.34, 13.59], [0.0, 4.48, 14.47], [-1.55, 3.61, 15.32], [-0.01, 5.85, 15.85], [-1.56, 2.29, 16.69], [-3.12, 3.18, 17.53], [1.48, 5.53, 18.16], [0.05, 4.44, 18.94], [-1.5, 3.47, 19.8], [-2.44, 5.7, 33.43], [-4.96, 5.66, 32.5], [-1.47, 3.5, 32.5], [-1.23, 1.7, 32.04], [-5.21, 7.45, 32.04], [-6.78, 6.85, 31.07], [1.89, 4.55, 31.07], [-3.21, 4.58, 31.07], [-4.26, 6.79, 30.3], [-0.62, 4.61, 30.31], [-7.89, 9.05, 30.41], [1.07, 5.12, 29.48], [-5.96, 6.28, 29.48], [-4.53, 10.23, 28.63], [1.2, 3.4, 28.64], [-0.89, 7.93, 28.67], [-5.04, 5.66, 27.85], [-1.42, 3.5, 27.85], [-5.55, 12.4, 27.82], [-1.28, 1.79, 27.04], [-5.17, 7.37, 27.04], [-6.84, 6.86, 26.2], [1.94, 4.54, 26.19], [-3.22, 4.58, 26.21], [-4.24, 6.77, 25.43], [-0.65, 4.61, 25.43], [-7.91, 9.05, 25.35], [1.04, 5.13, 24.58], [-5.91, 6.24, 24.59], [-4.48, 10.23, 23.74], [1.16, 3.42, 23.74], [-0.91, 7.93, 23.65], [-5.08, 5.67, 22.99], [-1.41, 3.46, 22.99], [-5.62, 12.41, 22.95], [-1.45, 1.87, 21.97], [-5.15, 7.34, 22.14], [-6.92, 6.89, 21.5], [1.82, 4.55, 21.35], [-7.88, 9.33, 20.85], [-0.89, 7.93, 33.43], [-3.41, 7.89, 32.5], [0.08, 5.73, 32.5], [0.33, 3.94, 32.04], [-3.65, 9.69, 32.04], [-5.22, 9.09, 31.07], [0.34, 2.31, 31.07], [-1.66, 6.82, 31.07], [-2.71, 9.02, 30.3], [-2.18, 2.37, 30.31], [-6.33, 11.28, 30.41], [-0.49, 2.88, 29.48], [-4.4, 8.51, 29.48], [-6.09, 7.99, 28.63], [-0.36, 1.17, 28.64], [-2.44, 5.7, 28.67], [-3.48, 7.89, 27.85], [0.14, 5.74, 27.85], [-7.11, 10.17, 27.82], [0.27, 4.02, 27.04], [-3.61, 9.61, 27.04], [-5.29, 9.09, 26.2], [0.39, 2.3, 26.19], [-1.66, 6.81, 26.21], [-2.69, 9.0, 25.43], [-2.19, 2.38, 25.42], [-6.32, 11.3, 25.39], [-0.52, 2.9, 24.55], [-4.37, 8.5, 24.58], [-6.06, 7.97, 23.79], [-0.43, 1.19, 23.67], [-2.46, 5.7, 23.64], [-3.52, 7.92, 22.99], [0.15, 5.72, 23.0], [-7.01, 10.2, 23.04], [0.15, 4.06, 22.12], [-3.51, 9.57, 21.99], [-5.21, 9.01, 21.28], [-0.21, 2.78, 20.74], [-6.13, 11.06, 19.2]], "largest_force_eV_per_A": 0.079}, "notes_on_the_results": {"warnings": ["The joined cell has rearranged, moving an atom of Al in Cr₂AlC by 1.2 Å, and another search could end elsewhere.", "The crystals have begun to react or mix, and the values include that. These atoms have lost at least half of their shortest bonds to their own crystal, and are bonded to the other: 1 Al of Cr₂AlC (from Al to O)."]}, "run_times": ["structure search with the learned potential PET-MAD and D3 (170 atoms): 430 s on 16 vCPUs (AMD EPYC).", "r²SCAN+rVV10 relaxation of a slab in our DFT code, 3 runs (80 to 170 atoms): 114 to 1,807 s each on 16 vCPUs (AMD EPYC).", "r²SCAN+rVV10 single point of a slab in our DFT code, 3 runs (80 to 170 atoms): 125 to 440 s each on 16 vCPUs (AMD EPYC)."]}